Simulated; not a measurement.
{"formula": "ZnGa3Al4", "space_group": "Pmna", "property": "electric field gradients and quadrupole couplings", "method": {"name": "r²SCAN", "program": "dft", "known_error": "In our tests on 74 crystals, 83 quadrupole couplings of various elements lay typically 10% from the measured ones, and within 25% four times in five, though small ones can be far off."}, "notes": ["The gradients are for atoms at rest. Vzz is the tensor's principal value of largest size. A coupling is the size of eQVzz/h, for the isotope's tabulated quadrupole moment Q (Stone, IAEA, INDC(NDS)-0833, 2021). A site's number counts its element's sites in the structure's order."], "caution": "Some of these results are doubtful; see the notes after them.", "values": {"sites": {"Zn": {"Vzz_1e21_V_per_m2": 1.37, "asymmetry": 0.01, "isotope": "67Zn", "quadrupole_coupling_size_MHz": 4.03, "highest_NQR_line_MHz": 1.21}, "Ga1": {"Vzz_1e21_V_per_m2": 3.06, "asymmetry": 0.19, "isotope": "69Ga", "quadrupole_coupling_size_MHz": 12.7, "highest_NQR_line_MHz": 6.36}, "Ga2": {"Vzz_1e21_V_per_m2": 2.85, "asymmetry": 0.08, "isotope": "69Ga", "quadrupole_coupling_size_MHz": 11.8, "highest_NQR_line_MHz": 5.9}, "Al1": {"Vzz_1e21_V_per_m2": -0.67, "asymmetry": 0.13, "Vzz_axis": "at 89° to its shortest bond (to Ga)", "isotope": "27Al", "quadrupole_coupling_size_MHz": 2.36, "highest_NQR_line_MHz": 0.706}, "Al2": {"Vzz_1e21_V_per_m2": -1.08, "asymmetry": 0.08, "Vzz_axis": "at 35° to its shortest bond (to Al)", "isotope": "27Al", "quadrupole_coupling_size_MHz": 3.84, "highest_NQR_line_MHz": 1.15}, "Al3": {"Vzz_1e21_V_per_m2": -0.75, "asymmetry": 0.07, "Vzz_axis": "at 90° to its shortest bond (to Ga)", "isotope": "27Al", "quadrupole_coupling_size_MHz": 2.65, "highest_NQR_line_MHz": 0.793}}}, "structure": {"cell": {"a": 5.692, "b": 5.673, "c": 8.024}, "sites": [["Zn", "2a", 0, 0, 0], ["Ga", "2d", 0, 0.5, 0], ["Ga", "4g", 0.25, 0.242, 0.25], ["Al", "2b", 0.5, 0, 0], ["Al", "2c", 0.5, 0.5, 0], ["Al", "4g", 0.25, 0.7484, 0.25]], "relaxed_in": "r²SCAN", "starting_structure": "a calculated one from the Alexandria database"}, "ground_state": {"method": "r²SCAN", "program": "dft", "energy_above_hull_meV_per_atom": 81, "magnetic_order": "none"}, "notes_on_the_results": {"notes": ["At Al1, a coarser mesh of k-points changes the gradient by 6%.", "At Al3, a coarser mesh of k-points changes the gradient by 9%.", "By Löwdin's projections, Al1's p orbital along the axis of Vzz holds 0.68 electrons, and the two across it 0.70 each on average; Al2's p orbital along the axis of Vzz holds 0.68 electrons, and the two across it 0.62 each on average; Al3's p orbital along the axis of Vzz holds 0.67 electrons, and the two across it 0.70 each on average. These counts move charge from anions to cations, so they compare only between sites with like neighbours, and to about 0.03 electron. In our tests an imbalance of under 0.2 electron followed the gradient poorly.", "At Zn, Ga1 and Ga2, a coarser mesh of k-points may change the gradient by up to a quarter, or by 0.04 × 10²¹ V/m² where it is small.", "The remaining notes are on the crystal's structure and ground state.", "The crystal's relaxation began in space group P2/m with 16 atoms in the primitive cell, and ended within 0.03 Å of the higher symmetry of space group Pmna."]}, "run_times": {"this_property": ["r²SCAN single point with electric field gradients, 2 runs (16 atoms): 11 s (350 k-points) and 23 s (756 k-points) on 16 vCPUs (AMD EPYC).", "r²SCAN single point (16 atoms, 350 k-points): 13 s on 16 vCPUs (AMD EPYC).", "Together these used 13 vCPU-minutes."]}}